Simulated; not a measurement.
{"formula": "BiBr", "space_group": "C2/m", "property": "Bader charges", "method": {"name": "r²SCAN+rVV10, with Bader's analysis of the density", "program": "our DFT code", "known_error": "In our tests on over 100 crystals, our DFT code's and VASP's mean charges of an element differed by 0.01 e in the median, and by about 0.3 e at most, in perchlorates, where our DFT code's match a calculation with all the electrons."}, "notes": ["Sites are numbered by element in the order of the structure's list, and are given only where an element's atoms differ by 0.05 e or more.", "A Bader charge is not an oxidation state: in a salt it's usually smaller, and in an alloy it also counts how the atoms share the space.", "Our own script averages the atoms' charges, and gives any maximum of the density on a bond between two like atoms of a non-metal or metalloid to those atoms.", "The values leave out spin–orbit coupling.", "The remaining notes are on the crystal's structure and ground state.", "Without spin–orbit coupling, the gap in r²SCAN+rVV10 of a compound of Pb, Bi or Po can be far wider than the real one, as it is in PbTe and Bi₂Te₃.", "With spin–orbit coupling a gap in r²SCAN+rVV10 is usually too narrow, so it needn't be nearer the real one than the gap without."], "values": {"mean_charges_e": {"Bi": 0.56, "Br": -0.56}, "charges_of_unlike_sites_e": {"Bi1": 0.99, "Bi2": 0.15, "Bi3": 0.13, "Bi4": 0.98}, "mean_basin_volumes_Å3": {"Bi": 32.9, "Br": 36.4}}, "structure": {"cell": {"a": 13.512, "b": 4.234, "c": 20.27, "beta": 107.04}, "sites": [["Bi", "4i", 0.0757, 0, 0.3469], ["Bi", "4i", 0.17, 0, 0.9972], ["Bi", "4i", 0.1725, 0, 0.5031], ["Bi", "4i", 0.2074, 0, 0.1528], ["Br", "4i", 0.1364, 0, 0.8145], ["Br", "4i", 0.2972, 0, 0.6858], ["Br", "4i", 0.4443, 0, 0.3736], ["Br", "4i", 0.4486, 0, 0.8817]], "relaxed_in": "r²SCAN+rVV10", "starting_structure": "a measured one from the Crystallography Open Database"}, "ground_state": {"method": "r²SCAN+rVV10", "program": "our DFT code", "energy_above_hull_meV_per_atom": 13, "magnetic_order": "none"}, "run_times": {"this_property": ["Our DFT code, r²SCAN+rVV10 single point with Bader charges (16 atoms, 90 k-points): 21 s on 16 vCPUs (AMD EPYC)."]}}